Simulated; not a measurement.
{"formula": "C13H16N2O2", "space_group": "Cc", "property": "relaxed structure and formation energy", "method": {"name": "r²SCAN+rVV10", "program": "dft", "known_error": "On molecular and organic crystals with hydrogen in our tests, none with a Hubbard U, it put 14 formation energies 0.1 eV per atom below their measured enthalpies, and made volumes 5% too small, on average. Its competing phases and elements may have used any of our builds. Put on one zero, their energies agreed within 0.13 meV per atom in nine of ten, but about one magnetic run in fifty ended in another state."}, "notes": ["The hull is built from a list of measured and predicted phases of these elements, in the same method. Most of those were relaxed by a learned potential and then loosely by DFT, which in a few left the potential's cell as it was.", "The formation energy leaves out zero-point energy, which matters with so much hydrogen, and in our tests those of compounds rich in N–H bonds lay 0.06 to 0.19 eV per atom below their measured enthalpies.", "The cohesive energy is relative to free atoms, and not to free molecules.", "An organic compound can lie far above the hull and still keep, since its bonds change only over high barriers.", "The groups are judged by their atoms' distances, and leave out bonds to metals.", "A label such as C1 counts that element's sites, in the structure's order.", "The formation energy is relative to graphite, H₂ molecules, O₂ molecules and N₂ molecules.", "Our list of phases has no other structure of this formula, so none was compared.", "In a crystal of molecules, the gap in r²SCAN+rVV10 was typically 35 to 45% narrower than by G₀W₀ in our tests."], "structure": {"cell": {"a": 18.077, "b": 5.048, "c": 12.788, "beta": 102.32}, "sites": [["C", "4a", 0, -0.0124, 0], ["C", "4a", 0.0152, 0.1353, 0.6945], ["C", "4a", 0.0848, 0.0574, 0.0197], ["C", "4a", 0.1002, 0.0702, 0.7137], ["C", "4a", 0.1303, 0.106, 0.6117], ["C", "4a", 0.2253, 0.4087, 0.4073], ["C", "4a", 0.2481, 0.4063, 0.3098], ["C", "4a", 0.2576, 0.4107, 0.9849], ["C", "4a", 0.3001, 0.4109, 0.7892], ["C", "4a", 0.3112, 0.2248, 0.967], ["C", "4a", 0.331, 0.2219, 0.866], ["C", "4a", 0.3449, 0.0533, 0.0587], ["C", "4a", 0.474, 0.4724, 0.6026], ["H", "4a", 0.1051, 0.0277, 0.946], ["H", "4a", 0.0919, 0.2688, 0.039], ["H", "4a", 0.1079, 0.1364, 0.2403], ["H", "4a", 0.1264, 0.3163, 0.5893], ["H", "4a", 0.1321, 0.1939, 0.778], ["H", "4a", 0.1904, 0.054, 0.6257], ["H", "4a", 0.1846, 0.2653, 0.4236], ["H", "4a", 0.2269, 0.2575, 0.2499], ["H", "4a", 0.243, 0.4101, 0.0627], ["H", "4a", 0.3197, 0.4154, 0.7149], ["H", "4a", 0.3712, 0.0176, 0.764], ["H", "4a", 0.4015, 0.1553, 0.4647], ["H", "4a", 0.4677, 0.3993, 0.4329], ["H", "4a", 0.4928, 0.2783, 0.9772], ["H", "4a", 0.5068, 0.1534, 0.1755], ["H", "4a", 0.4923, 0.4066, 0.2651], ["O", "4a", 0.3293, 0.0869, 0.1477], ["O", "4a", 0.381, 0.0435, 0.8438], ["N", "4a", 0.394, 0.1348, 0.541], ["N", "4a", 0.4275, 0.297, 0.623]], "relaxed_in": "r²SCAN+rVV10", "before_relaxation": {"source": "a measured one from the Crystallography Open Database", "space_group": "Cc", "cell": {"a": 18.376, "b": 5.339, "c": 12.944, "beta": 102.24}, "sites": [["C", "4a", 0, 0.044, 0], ["C", "4a", 0.0056, 0.0884, 0.6908], ["C", "4a", 0.0831, 0.0489, 0.0232], ["C", "4a", 0.0883, 0.0816, 0.7112], ["C", "4a", 0.1182, 0.1323, 0.6118], ["C", "4a", 0.2257, 0.4162, 0.401], ["C", "4a", 0.2469, 0.4155, 0.3038], ["C", "4a", 0.2562, 0.4109, 0.976], ["C", "4a", 0.2966, 0.4122, 0.7824], ["C", "4a", 0.3074, 0.2325, 0.9584], ["C", "4a", 0.3268, 0.2331, 0.8581], ["C", "4a", 0.3401, 0.0646, 0.0486], ["C", "4a", 0.4705, 0.4202, 0.5994], ["H", "4a", 0.1002, 0.0059, 0.9595], ["H", "4a", 0.1, 0.2176, 0.0433], ["H", "4a", 0.1055, 0.0816, 0.2391], ["H", "4a", 0.1068, 0.3034, 0.5887], ["H", "4a", 0.1082, 0.2059, 0.7643], ["H", "4a", 0.1719, 0.1123, 0.6276], ["H", "4a", 0.1912, 0.3003, 0.4149], ["H", "4a", 0.2269, 0.2968, 0.2531], ["H", "4a", 0.2422, 0.4129, 0.0409], ["H", "4a", 0.3103, 0.4141, 0.7173], ["H", "4a", 0.3837, 0.0848, 0.7764], ["H", "4a", 0.4026, 0.1179, 0.4722], ["H", "4a", 0.4809, 0.3241, 0.45], ["H", "4a", 0.4826, 0.3849, 0.9678], ["H", "4a", 0.4888, 0.2409, 0.1752], ["H", "4a", 0.4894, 0.4646, 0.2539], ["O", "4a", 0.3218, 0.0876, 0.1347], ["O", "4a", 0.3766, 0.0601, 0.836], ["N", "4a", 0.3906, 0.1052, 0.5327], ["N", "4a", 0.4228, 0.26, 0.6164]]}}, "values": {"formation_energy_eV_per_atom": -0.176, "energy_above_hull_meV_per_atom": 169, "cohesive_energy_eV_per_atom": 4.81, "band_gap_eV": 3.23, "gap_is_direct": true, "least_direct_gap_eV": 3.23, "density_g_per_cm3": 1.35, "volume_Å3_per_atom": 8.64, "magnetic_order": "none", "covalent_groups_of_non_metals_per_formula_unit": {"C13H16N2O2": 1}, "dimensions_of_bonding": 0, "is_polar": true, "nearest_neighbours_Å": {"H–O": 1.01, "H–N": 1.02, "C–H": 1.08, "C–O": 1.24, "C–N": 1.29, "C–C": 1.38}, "neighbours": {"C1, C2, C3, C4 and C5": "2 H at 1.09 to 1.10 Å (106 to 108° apart) and 2 C at 1.50 to 1.54 Å (C–C–C 108 to 111°)", "C6, C7, C8 and C9": "1 H at 1.08 Å and 2 C at 1.38 to 1.40 Å (C–C–C 119 to 122°)", "C10": "3 C (1 at 1.40, 1 at 1.41 and 1 at 1.48 Å)", "C11": "1 O at 1.35 Å and 2 C at 1.40 and 1.41 Å", "C12": "1 O at 1.24 Å, 1 N at 1.35 Å and 1 C at 1.48 Å", "C13": "1 N at 1.29 Å and 2 C at 1.50 Å", "H1, H2, H3, H4, H5, H6, H7, H8, H9, H10, H13, H14, H15 and H16": "1 C at 1.08 to 1.10 Å", "H11": "1 O at 1.01 Å, facing 1 O at 1.61 Å (O–H···O 158°)", "H12": "1 N at 1.02 Å, facing 1 O at 1.81 Å (N–H···O 136°)", "O1": "1 C at 1.24 Å", "O2": "1 H at 1.01 Å and 1 C at 1.35 Å", "N1": "1 H at 1.02 Å, 1 C at 1.35 Å and 1 N at 1.37 Å (C–N–N 119°)", "N2": "1 C at 1.29 Å and 1 N at 1.37 Å (C–N–N 117°)"}, "lowest_mixture_of_other_formulas": [{"formula": "NH3·H2O", "space_group": "Pbca", "share_of_atoms": 0.424, "formation_energy_eV_per_atom": -0.675}, {"formula": "C", "share_of_atoms": 0.348}, {"formula": "CH4", "space_group": "I-43m", "share_of_atoms": 0.227, "formation_energy_eV_per_atom": -0.258, "structure_is_from": "the Materials Project"}], "energy_above_that_mixture_meV_per_atom": 169}, "measured": ["Measured at an unlisted temperature: a = 18.376 Å, b = 5.339 Å, c = 12.944 Å and β = 102.24° (Liu, Acta Crystallographica E, 2009; COD 2221317). The relaxed volume is 8.1% smaller. In the measured cell, the relaxed fractional coordinates put the farthest atom 0.58 Å from its measured place."], "notes_on_the_results": {"notes": ["DFT reaches this structure both by itself and after a learned potential has taken the relaxation's first steps. No distortion of lower symmetry was looked for, except any that an order of spins or orbitals brings, so the crystal may be unstable against one.", "Its volume ends 8% smaller than in the measured structure from which it began. The calculation leaves out thermal and zero-point expansion.", "The strongest bonds, judged by their lengths, form separate C₁₃H₁₆O₂N₂ groups, and the shortest contact between those is H–O at 1.61 Å. Between atoms other than H it is O–O at 2.57 Å.", "No moments survive from a start with parallel spins.", "The band gap is direct, at the zone-boundary point k = (0.5, 0.5, 0). Here k is in the reciprocal axes of the conventional cell."]}, "run_times": {"relaxation_and_ground_state": ["The learned potential PET-MAD, first guess at the structure, which DFT may not use (66 atoms): 52 s on 4 vCPUs (AMD EPYC).", "r²SCAN+rVV10 single point, 2 runs (66 atoms, 25 k-points, spin-polarised): 20 to 25 s each on 16 vCPUs (AMD EPYC).", "r²SCAN+rVV10 relaxation, 5 runs (66 atoms): from 15 s (25 k-points, 2 steps) to 40 s (25 k-points, 15 steps) on 16 vCPUs (AMD EPYC), summing to 2.2 min.", "r²SCAN+rVV10 single point with band energies, 2 runs (66 atoms, 25 k-points): 17 s (bands at 25 k-points) and 36 s (bands at 56 k-points) on 16 vCPUs (AMD EPYC).", "Together these used 65 vCPU-minutes."]}}